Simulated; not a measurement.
{"formula": "K2LiEuCl6", "space_group": "Fm-3m", "property": "effective masses", "method": {"name": "r²SCAN+rVV10 without spin–orbit coupling or phonons, as the bare bands' conductivity masses, averaged over each edge's carriers at 300 K", "program": "The DFT code and BoltzTraP2 26.3.1"}, "notes": ["The distance to the next band is the least at one k-point, among the states within 0.1 eV of the edge.", "The masses are averaged over magnetic domains.", "A density-of-states mass is that of one band with both spins which would hold as many carriers.", "Spin–orbit coupling on its heavy atoms can change the masses markedly.", "The moments are held in their order, which a real crystal may have lost at 300 K. Another order, even of nearly the same energy, can halve or double a heavy mass.", "The remaining notes are on the crystal's structure and ground state.", "r²SCAN puts Eu's filled 4f levels too high, which narrows the gap of a compound of divalent Eu or closes it, and its volume can be 5% too small. It also binds trivalent Eu too weakly, by about 0.6 eV for each Eu atom beyond its usual error, in our test against measurement.", "Beside the open 4f shell of trivalent Ce, Eu or Yb, the gap in r²SCAN+rVV10 usually opens at the 4f levels, and was 4 to 8 times too narrow in our tests on five oxides.", "r²SCAN+rVV10 can choose the wrong magnetic order, or give one to a crystal that really has none."], "caution": "Some of these results are doubtful; see the notes after them.", "structure": {"cell": {"a": 10.273}, "sites": [["K", "8c", 0.25, 0.25, 0.25], ["Li", "4a", 0, 0, 0], ["Eu", "4b", 0.5, 0.5, 0.5], ["Cl", "24e", 0.2422, 0, 0]], "relaxed_in": "r²SCAN+rVV10", "starting_structure": "a calculated one from the Materials Project"}, "values": {"electron_mass_mₑ": 5.3, "electron_density_of_states_mass_mₑ": 3.4, "effective_density_of_conduction_states_at_300_K_per_cm3": 1.6e+20, "conduction_bottom_at": "L", "distance_to_the_next_conduction_band_of_its_spin_eV": 4.99, "distance_to_the_conduction_bottom_of_the_other_spin_eV": 4.04, "hole_mass_mₑ": 2.6, "hole_density_of_states_mass_mₑ": 4.7, "effective_density_of_valence_states_at_300_K_per_cm3": 2.6e+20, "valence_top_at": "L", "distance_to_the_next_valence_band_of_its_spin_eV": 0.0, "distance_to_the_valence_top_of_the_other_spin_eV": 0.17}, "ground_state": {"method": "r²SCAN+rVV10", "program": "dft", "energy_above_hull_meV_per_atom": 73, "magnetic_order": "ferromagnetic", "kind_of_order_is_decided_in_this_method": false}, "notes_on_the_results": {"notes": ["The gap of these bands, 0.36 eV, is well under HSE06's, 2.41, so their edges may be other states than the real ones, or have other shapes.", "The remaining notes are on the crystal's structure and ground state.", "Its Eu has a moment of about 6 μB, which marks it as trivalent, or nearly so. The real trivalent ion has no moment in its ground state, since its orbital moment, which is left out here, cancels its spin. r²SCAN+rVV10 also puts its one empty majority-spin 4f level at or just above the Fermi level, which closes any real gap or makes it far too narrow.", "The magnetic order is undecided, since the lowest states are too close to rank with confidence. The spins lie 7.2 Å or more apart and hardly couple, so they would be paramagnetic at all but the lowest temperatures.", "A distortion to a lower symmetry strains the crystal by up to 1.5% and shifts atoms by up to 0.08 Å, which is averaged out in the structure that is given."], "on_the_method": {"known_error": "We have no test on magnets or on bands as narrow as its electrons', whose masses depend strongly on the functional, and whose real carriers often hop as small polarons."}}, "run_times": {"this_property": ["r²SCAN+rVV10 single point with band energies, 5 runs (10 atoms, 5×5×5 k-mesh, spin-polarised): from 6 s (bands at 32 k-points) to 38 s (bands at 320 k-points) on 16 vCPUs, summing to 1.9 min.", "BoltzTraP2, band interpolation and Boltzmann transport (10 atoms, 9 bands, 441 irreducible k-points): 7 s on 4 vCPUs (AMD EPYC).", "Together these used 30 vCPU-minutes."]}}